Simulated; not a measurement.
{"formula": "Sr5Zr3F22", "space_group": "P2_12_12", "property": "Raman spectrum", "method": {"name": "harmonic modes at Γ, from force constants, Born charges and Raman tensors by perturbation theory in r²SCAN, with Placzek's formula for a powder's areas at 532 nm and 300 K, off resonance", "program": "The DFT code, with our own scripts for the modes, their symmetries and their areas", "known_error": "In our tests on 40 insulators, half of 110 measured Raman lines were met within 1.4%, and nine in ten within 7%; the line of largest area was the one that is measured strongest in 8 of 10 crystals (whose spectra we took from memory), and no efficiency was set against a measured one."}, "notes": ["Strongest means of largest area. Widths aren't calculated, and a narrow line may stand taller.", "Only a few kinds of bond are examined in naming a mode's motion, so it may also stretch others.", "Stability away from Γ wasn't calculated.", "The remaining notes are on the crystal's structure and ground state.", "The gap of a halide in r²SCAN is typically 25 to 35% too narrow, by our tests."], "structure": {"cell": {"a": 7.643, "b": 10.334, "c": 10.256}, "sites": [["Sr", "2a", 0, 0, 0.0216], ["Sr", "2a", 0, 0, 0.461], ["Sr", "2b", 0, 0.5, 0.9371], ["Sr", "4c", 0.2358, 0.7058, 0.2529], ["Zr", "2b", 0, 0.5, 0.5386], ["Zr", "4c", 0.2463, 0.788, 0.7751], ["F", "4c", 0.0112, 0.7987, 0.8759], ["F", "4c", 0.0281, 0.3425, 0.1237], ["F", "4c", 0.0639, 0.158, 0.2923], ["F", "4c", 0.0672, 0.8471, 0.635], ["F", "4c", 0.088, 0.3895, 0.3702], ["F", "4c", 0.0906, 0.6104, 0.7073], ["F", "4c", 0.2121, 0.3916, 0.6005], ["F", "4c", 0.2139, 0.6069, 0.4735], ["F", "4c", 0.2163, 0.9832, 0.8313], ["F", "4c", 0.2369, 0.8873, 0.1143], ["F", "4c", 0.2409, 0.1541, 0.0737]], "relaxed_in": "r²SCAN", "starting_structure": "a measured one from the Crystallography Open Database"}, "values": {"lines_allowed_by_symmetry": 177, "strongest_line_cm-1": 532, "strongest_line_percent_of_area": 35, "strongest_line_efficiency_1e-9_per_cm_per_sr": 23, "total_efficiency_1e-9_per_cm_per_sr": 68, "lines": [{"frequency_cm-1": 48, "symmetry": "B3", "area_percent_of_strongest": null, "kinetic_energy_and_motion": "F 49%, Sr 35%, Zr 16%"}, {"frequency_cm-1": 56, "symmetry": "B3", "area_percent_of_strongest": 3, "kinetic_energy_and_motion": "F 48%, Sr 40%"}, {"frequency_cm-1": 57, "symmetry": "B2", "area_percent_of_strongest": 4, "kinetic_energy_and_motion": "F 56%, Sr 32%"}, {"frequency_cm-1": 61, "symmetry": "B2", "area_percent_of_strongest": "<1", "kinetic_energy_and_motion": "Sr 53%, F 37%"}, {"frequency_cm-1": 64, "symmetry": "A", "area_percent_of_strongest": 3, "kinetic_energy_and_motion": "Sr 61%, F 35%"}, {"frequency_cm-1": 68, "symmetry": "B3", "area_percent_of_strongest": 1, "kinetic_energy_and_motion": "F 67%, Sr 22%"}, {"frequency_cm-1": 72, "symmetry": "B2", "area_percent_of_strongest": "<1", "kinetic_energy_and_motion": "F 50%, Sr 32%, Zr 18%"}, {"frequency_cm-1": 74, "symmetry": "B1", "area_percent_of_strongest": "<1", "kinetic_energy_and_motion": "Sr 53%, F 39%"}, {"frequency_cm-1": 78, "symmetry": "B3", "area_percent_of_strongest": "<1", "kinetic_energy_and_motion": "F 58%, Sr 34%"}, {"frequency_cm-1": 79, "symmetry": "A", "area_percent_of_strongest": "<1", "kinetic_energy_and_motion": "Sr 65%, F 26%"}, {"frequency_cm-1": 82, "symmetry": "B1", "area_percent_of_strongest": "<1", "kinetic_energy_and_motion": "F 65%, Sr 24%"}, {"frequency_cm-1": 86, "symmetry": "B2", "area_percent_of_strongest": "<1", "kinetic_energy_and_motion": "F 50%, Sr 37%"}, {"frequency_cm-1": 89, "symmetry": "A", "area_percent_of_strongest": "<1", "kinetic_energy_and_motion": "F 76%, Zr 19%"}, {"frequency_cm-1": 92, "symmetry": "A", "area_percent_of_strongest": 2, "kinetic_energy_and_motion": "Sr 57%, F 29%"}, {"frequency_cm-1": 92, "symmetry": "B2", "area_percent_of_strongest": "<1", "kinetic_energy_and_motion": "F 47%, Sr 46%"}, {"frequency_cm-1": 96, "symmetry": "B1", "area_percent_of_strongest": "<1", "kinetic_energy_and_motion": "Sr 54%, F 39%"}, {"frequency_cm-1": 97, "symmetry": "B3", "area_percent_of_strongest": "<1", "kinetic_energy_and_motion": "Sr 78%, F 21%"}, {"frequency_cm-1": 102, "symmetry": "B2", "area_percent_of_strongest": "<1", "kinetic_energy_and_motion": "Sr 67%, F 32%"}, {"frequency_cm-1": 104, "symmetry": "B2", "area_percent_of_strongest": "<1", "kinetic_energy_and_motion": "Sr 47%, F 42%"}, {"frequency_cm-1": 105, "symmetry": "B3", "area_percent_of_strongest": "<1", "kinetic_energy_and_motion": "Sr 60%, F 30%"}, {"frequency_cm-1": 108, "symmetry": "A", "area_percent_of_strongest": "<1", "kinetic_energy_and_motion": "F 42%, Sr 41%, Zr 17%"}, {"frequency_cm-1": 109, "symmetry": "B1", "area_percent_of_strongest": "<1", "kinetic_energy_and_motion": "F 49%, Sr 38%"}, {"frequency_cm-1": 110, "symmetry": "A", "area_percent_of_strongest": 4, "kinetic_energy_and_motion": "F 56%, Sr 38%"}, {"frequency_cm-1": 111, "symmetry": "B2", "area_percent_of_strongest": 1, "kinetic_energy_and_motion": "F 68%, Sr 22%"}, {"frequency_cm-1": 112, "symmetry": "B3", "area_percent_of_strongest": "<1", "kinetic_energy_and_motion": "Sr 57%, F 36%"}, {"frequency_cm-1": 115, "symmetry": "B2", "area_percent_of_strongest": 2, "kinetic_energy_and_motion": "F 52%, Sr 34%"}, {"frequency_cm-1": 116, "symmetry": "B1", "area_percent_of_strongest": "<1", "kinetic_energy_and_motion": "Sr 49%, F 30%, Zr 21%"}, {"frequency_cm-1": 118, "symmetry": "B3", "area_percent_of_strongest": "<1", "kinetic_energy_and_motion": "F 46%, Sr 40%"}, {"frequency_cm-1": 122, "symmetry": "A", "area_percent_of_strongest": "<1", "kinetic_energy_and_motion": "F 61%, Sr 24%"}, {"frequency_cm-1": 122, "symmetry": "B3", "area_percent_of_strongest": "<1", "kinetic_energy_and_motion": "Sr 55%, F 38%"}, {"frequency_cm-1": 125, "symmetry": "B1", "area_percent_of_strongest": "<1", "kinetic_energy_and_motion": "F 52%, Sr 46%"}, {"frequency_cm-1": 127, "symmetry": "A", "area_percent_of_strongest": "<1", "kinetic_energy_and_motion": "Sr 69%, F 22%"}, {"frequency_cm-1": 128, "symmetry": "B3", "area_percent_of_strongest": "<1", "kinetic_energy_and_motion": "F 59%, Sr 28%"}, {"frequency_cm-1": 130, "symmetry": "A", "area_percent_of_strongest": "<1", "kinetic_energy_and_motion": "F 62%, Sr 34%"}, {"frequency_cm-1": 132, "symmetry": "B2", "area_percent_of_strongest": "<1", "kinetic_energy_and_motion": "F 51%, Sr 35%"}, {"frequency_cm-1": 135, "symmetry": "B2", "area_percent_of_strongest": "<1", "kinetic_energy_and_motion": "Sr 51%, F 42%"}, {"frequency_cm-1": 137, "symmetry": "B2", "area_percent_of_strongest": "<1", "kinetic_energy_and_motion": "F 58%, Zr 22%, Sr 21%"}, {"frequency_cm-1": 137, "symmetry": "B1", "area_percent_of_strongest": "<1", "kinetic_energy_and_motion": "F 49%, Sr 32%, Zr 19%"}, {"frequency_cm-1": 138, "symmetry": "B3", "area_percent_of_strongest": "<1", "kinetic_energy_and_motion": "F 46%, Sr 43%"}, {"frequency_cm-1": 140, "symmetry": "A", "area_percent_of_strongest": 3, "kinetic_energy_and_motion": "F 47%, Sr 30%, Zr 22%"}, {"frequency_cm-1": 141, "symmetry": "B1", "area_percent_of_strongest": "<1", "kinetic_energy_and_motion": "F 69%, Sr 17%"}, {"frequency_cm-1": 144, "symmetry": "A", "area_percent_of_strongest": "<1", "kinetic_energy_and_motion": "F 39%, Sr 33%, Zr 28%"}, {"frequency_cm-1": 145, "symmetry": "B3", "area_percent_of_strongest": "<1", "kinetic_energy_and_motion": "Sr 44%, F 43%"}, {"frequency_cm-1": 146, "symmetry": "B1", "area_percent_of_strongest": "<1", "kinetic_energy_and_motion": "Sr 55%, F 38%"}, {"frequency_cm-1": 150, "symmetry": "B2", "area_percent_of_strongest": 1, "kinetic_energy_and_motion": "F 53%, Sr 42%"}, {"frequency_cm-1": 153, "symmetry": "B1", "area_percent_of_strongest": "<1", "kinetic_energy_and_motion": "F 63%, Sr 29%"}, {"frequency_cm-1": 154, "symmetry": "A", "area_percent_of_strongest": 4, "kinetic_energy_and_motion": "F 59%, Zr 22%, Sr 18%"}, {"frequency_cm-1": 154, "symmetry": "B3", "area_percent_of_strongest": "<1", "kinetic_energy_and_motion": "F 64%, Sr 26%"}, {"frequency_cm-1": 158, "symmetry": "B2", "area_percent_of_strongest": "<1", "kinetic_energy_and_motion": "Sr 51%, F 44%"}, {"frequency_cm-1": 165, "symmetry": "B3", "area_percent_of_strongest": "<1", "kinetic_energy_and_motion": "F 65%, Sr 28%"}, {"frequency_cm-1": 165, "symmetry": "B1", "area_percent_of_strongest": "<1", "kinetic_energy_and_motion": "F 52%, Sr 34%"}, {"frequency_cm-1": 168, "symmetry": "B3", "area_percent_of_strongest": "<1", "kinetic_energy_and_motion": "F 55%, Sr 28%, Zr 17%"}, {"frequency_cm-1": 170, "symmetry": "B2", "area_percent_of_strongest": "<1", "kinetic_energy_and_motion": "F 42%, Sr 40%, Zr 18%"}, {"frequency_cm-1": 172, "symmetry": "B1", "area_percent_of_strongest": "<1", "kinetic_energy_and_motion": "F 61%, Sr 33%"}, {"frequency_cm-1": 172, "symmetry": "A", "area_percent_of_strongest": 2, "kinetic_energy_and_motion": "F 86%"}, {"frequency_cm-1": 174, "symmetry": "B3", "area_percent_of_strongest": "<1", "kinetic_energy_and_motion": "F 77%"}, {"frequency_cm-1": 179, "symmetry": "B1", "area_percent_of_strongest": "<1", "kinetic_energy_and_motion": "F 86%"}, {"frequency_cm-1": 182, "symmetry": "B2", "area_percent_of_strongest": 2, "kinetic_energy_and_motion": "F 70%, Zr 21%"}, {"frequency_cm-1": 184, "symmetry": "B2", "area_percent_of_strongest": 1, "kinetic_energy_and_motion": "F 66%, Sr 30%"}, {"frequency_cm-1": 185, "symmetry": "A", "area_percent_of_strongest": 1, "kinetic_energy_and_motion": "F 68%, Sr 19%"}, {"frequency_cm-1": 187, "symmetry": "B1", "area_percent_of_strongest": "<1", "kinetic_energy_and_motion": "F 88%"}, {"frequency_cm-1": 193, "symmetry": "B3", "area_percent_of_strongest": "<1", "kinetic_energy_and_motion": "F 65%, Sr 17%, Zr 17%"}, {"frequency_cm-1": 193, "symmetry": "A", "area_percent_of_strongest": 3, "kinetic_energy_and_motion": "F 82%"}, {"frequency_cm-1": 195, "symmetry": "B2", "area_percent_of_strongest": "<1", "kinetic_energy_and_motion": "F 65%, Sr 31%"}, {"frequency_cm-1": 196, "symmetry": "B3", "area_percent_of_strongest": 1, "kinetic_energy_and_motion": "F 59%, Zr 24%, Sr 17%"}, {"frequency_cm-1": 197, "symmetry": "B3", "area_percent_of_strongest": "<1", "kinetic_energy_and_motion": "F 66%, Sr 26%"}, {"frequency_cm-1": 200, "symmetry": "A", "area_percent_of_strongest": 5, "kinetic_energy_and_motion": "F 90%"}, {"frequency_cm-1": 202, "symmetry": "B2", "area_percent_of_strongest": "<1", "kinetic_energy_and_motion": "F 68%, Sr 24%"}, {"frequency_cm-1": 207, "symmetry": "A", "area_percent_of_strongest": 2, "kinetic_energy_and_motion": "F 78%"}, {"frequency_cm-1": 208, "symmetry": "B3", "area_percent_of_strongest": "<1", "kinetic_energy_and_motion": "F 48%, Sr 42%"}, {"frequency_cm-1": 209, "symmetry": "B1", "area_percent_of_strongest": "<1", "kinetic_energy_and_motion": "F 73%, Zr 19%"}, {"frequency_cm-1": 209, "symmetry": "A", "area_percent_of_strongest": 2, "kinetic_energy_and_motion": "F 85%"}, {"frequency_cm-1": 212, "symmetry": "B1", "area_percent_of_strongest": "<1", "kinetic_energy_and_motion": "F 85%"}, {"frequency_cm-1": 214, "symmetry": "B2", "area_percent_of_strongest": "<1", "kinetic_energy_and_motion": "F 82%"}, {"frequency_cm-1": 216, "symmetry": "B2", "area_percent_of_strongest": "<1", "kinetic_energy_and_motion": "F 63%, Sr 28%"}, {"frequency_cm-1": 220, "symmetry": "B3", "area_percent_of_strongest": "<1", "kinetic_energy_and_motion": "F 78%"}, {"frequency_cm-1": 225, "symmetry": "B3", "area_percent_of_strongest": "<1", "kinetic_energy_and_motion": "F 59%, Sr 35%"}, {"frequency_cm-1": 226, "symmetry": "B2", "area_percent_of_strongest": 1, "kinetic_energy_and_motion": "F 50%, Sr 44%"}, {"frequency_cm-1": 226, "symmetry": "B1", "area_percent_of_strongest": 3, "kinetic_energy_and_motion": "F 88%"}, {"frequency_cm-1": 230, "symmetry": "A", "area_percent_of_strongest": 2, "kinetic_energy_and_motion": "F 81%"}, {"frequency_cm-1": 232, "symmetry": "B1", "area_percent_of_strongest": 2, "kinetic_energy_and_motion": "F 61%, Zr 29%"}, {"frequency_cm-1": 233, "symmetry": "A", "area_percent_of_strongest": "<1", "kinetic_energy_and_motion": "F 75%, Sr 15%"}, {"frequency_cm-1": 234, "symmetry": "B3", "area_percent_of_strongest": 1, "kinetic_energy_and_motion": "F 77%, Zr 17%"}, {"frequency_cm-1": 236, "symmetry": "B2", "area_percent_of_strongest": "<1", "kinetic_energy_and_motion": "F 76%, Zr 16%"}, {"frequency_cm-1": 236, "symmetry": "B1", "area_percent_of_strongest": "<1", "kinetic_energy_and_motion": "F 83%"}, {"frequency_cm-1": 243, "symmetry": "B2", "area_percent_of_strongest": "<1", "kinetic_energy_and_motion": "F 73%, Zr 16%"}, {"frequency_cm-1": 253, "symmetry": "B3", "area_percent_of_strongest": "<1", "kinetic_energy_and_motion": "F 83%"}, {"frequency_cm-1": 258, "symmetry": "A", "area_percent_of_strongest": "<1", "kinetic_energy_and_motion": "F 91%"}, {"frequency_cm-1": 262, "symmetry": "B2", "area_percent_of_strongest": "<1", "kinetic_energy_and_motion": "F 87%"}, {"frequency_cm-1": 263, "symmetry": "B3", "area_percent_of_strongest": "<1", "kinetic_energy_and_motion": "F 90%"}, {"frequency_cm-1": 264, "symmetry": "B1", "area_percent_of_strongest": "<1", "kinetic_energy_and_motion": "F 84%"}, {"frequency_cm-1": 267, "symmetry": "B3", "area_percent_of_strongest": "<1", "kinetic_energy_and_motion": "F 96%"}, {"frequency_cm-1": 269, "symmetry": "B1", "area_percent_of_strongest": "<1", "kinetic_energy_and_motion": "F 89%"}, {"frequency_cm-1": 270, "symmetry": "A", "area_percent_of_strongest": 11, "kinetic_energy_and_motion": "F 97%"}, {"frequency_cm-1": 272, "symmetry": "B2", "area_percent_of_strongest": "<1", "kinetic_energy_and_motion": "F 87%"}, {"frequency_cm-1": 281, "symmetry": "B1", "area_percent_of_strongest": "<1", "kinetic_energy_and_motion": "F 80%, Zr 18%"}, {"frequency_cm-1": 284, "symmetry": "A", "area_percent_of_strongest": 3, "kinetic_energy_and_motion": "F 96%"}, {"frequency_cm-1": 287, "symmetry": "B3", "area_percent_of_strongest": "<1", "kinetic_energy_and_motion": "F 96%"}, {"frequency_cm-1": 287, "symmetry": "B2", "area_percent_of_strongest": "<1", "kinetic_energy_and_motion": "F 95%"}, {"frequency_cm-1": 295, "symmetry": "A", "area_percent_of_strongest": "<1", "kinetic_energy_and_motion": "F 94%"}, {"frequency_cm-1": 295, "symmetry": "B2", "area_percent_of_strongest": 1, "kinetic_energy_and_motion": "F 69%, Zr 28%"}, {"frequency_cm-1": 298, "symmetry": "B1", "area_percent_of_strongest": 3, "kinetic_energy_and_motion": "F 91%"}, {"frequency_cm-1": 299, "symmetry": "A", "area_percent_of_strongest": "<1", "kinetic_energy_and_motion": "F 96%"}, {"frequency_cm-1": 303, "symmetry": "B3", "area_percent_of_strongest": "<1", "kinetic_energy_and_motion": "F 75%, Zr 18%"}, {"frequency_cm-1": 304, "symmetry": "B1", "area_percent_of_strongest": "<1", "kinetic_energy_and_motion": "F 91%"}, {"frequency_cm-1": 309, "symmetry": "B3", "area_percent_of_strongest": "<1", "kinetic_energy_and_motion": "F 87%"}, {"frequency_cm-1": 309, "symmetry": "A", "area_percent_of_strongest": "<1", "kinetic_energy_and_motion": "F 94%"}, {"frequency_cm-1": 310, "symmetry": "B2", "area_percent_of_strongest": "<1", "kinetic_energy_and_motion": "F 81%"}, {"frequency_cm-1": 311, "symmetry": "B1", "area_percent_of_strongest": "<1", "kinetic_energy_and_motion": "F 96%"}, {"frequency_cm-1": 313, "symmetry": "A", "area_percent_of_strongest": 3, "kinetic_energy_and_motion": "F 95%"}, {"frequency_cm-1": 314, "symmetry": "B3", "area_percent_of_strongest": "<1", "kinetic_energy_and_motion": "F 82%"}, {"frequency_cm-1": 314, "symmetry": "B2", "area_percent_of_strongest": "<1", "kinetic_energy_and_motion": "F 83%"}, {"frequency_cm-1": 315, "symmetry": "B1", "area_percent_of_strongest": "<1", "kinetic_energy_and_motion": "F 96%"}, {"frequency_cm-1": 318, "symmetry": "B3", "area_percent_of_strongest": "<1", "kinetic_energy_and_motion": "F 79%, Zr 16%"}, {"frequency_cm-1": 318, "symmetry": "A", "area_percent_of_strongest": "<1", "kinetic_energy_and_motion": "F 81%"}, {"frequency_cm-1": 326, "symmetry": "B1", "area_percent_of_strongest": 1, "kinetic_energy_and_motion": "F 84%, Zr 16%"}, {"frequency_cm-1": 327, "symmetry": "B2", "area_percent_of_strongest": 1, "kinetic_energy_and_motion": "F 86%"}, {"frequency_cm-1": 328, "symmetry": "B3", "area_percent_of_strongest": "<1", "kinetic_energy_and_motion": "F 92%"}, {"frequency_cm-1": 333, "symmetry": "B2", "area_percent_of_strongest": "<1", "kinetic_energy_and_motion": "F 87%"}, {"frequency_cm-1": 334, "symmetry": "B3", "area_percent_of_strongest": "<1", "kinetic_energy_and_motion": "F 78%, Zr 16%"}, {"frequency_cm-1": 335, "symmetry": "B2", "area_percent_of_strongest": 3, "kinetic_energy_and_motion": "F 95%"}, {"frequency_cm-1": 335, "symmetry": "A", "area_percent_of_strongest": "<1", "kinetic_energy_and_motion": "F 96%"}, {"frequency_cm-1": 341, "symmetry": "A", "area_percent_of_strongest": "<1", "kinetic_energy_and_motion": "F 86%"}, {"frequency_cm-1": 341, "symmetry": "B1", "area_percent_of_strongest": 1, "kinetic_energy_and_motion": "F 95%"}, {"frequency_cm-1": 341, "symmetry": "B2", "area_percent_of_strongest": 2, "kinetic_energy_and_motion": "F 89%"}, {"frequency_cm-1": 342, "symmetry": "B1", "area_percent_of_strongest": 1, "kinetic_energy_and_motion": "F 92%"}, {"frequency_cm-1": 343, "symmetry": "B3", "area_percent_of_strongest": 5, "kinetic_energy_and_motion": "F 89%"}, {"frequency_cm-1": 350, "symmetry": "B1", "area_percent_of_strongest": 1, "kinetic_energy_and_motion": "F 97%"}, {"frequency_cm-1": 350, "symmetry": "B2", "area_percent_of_strongest": "<1", "kinetic_energy_and_motion": "F 92%"}, {"frequency_cm-1": 350, "symmetry": "B3", "area_percent_of_strongest": "<1", "kinetic_energy_and_motion": "F 95%"}, {"frequency_cm-1": 351, "symmetry": "A", "area_percent_of_strongest": 1, "kinetic_energy_and_motion": "F 79%, Zr 18%"}, {"frequency_cm-1": 354, "symmetry": "B3", "area_percent_of_strongest": "<1", "kinetic_energy_and_motion": "F 90%"}, {"frequency_cm-1": 361, "symmetry": "A", "area_percent_of_strongest": "<1", "kinetic_energy_and_motion": "F 95%"}, {"frequency_cm-1": 362, "symmetry": "B1", "area_percent_of_strongest": "<1", "kinetic_energy_and_motion": "F 94%"}, {"frequency_cm-1": 364, "symmetry": "B1", "area_percent_of_strongest": "<1", "kinetic_energy_and_motion": "F 95%"}, {"frequency_cm-1": 366, "symmetry": "B2", "area_percent_of_strongest": "<1", "kinetic_energy_and_motion": "F 95%; stretches Zr–F"}, {"frequency_cm-1": 367, "symmetry": "A", "area_percent_of_strongest": 12, "kinetic_energy_and_motion": "F 94%"}, {"frequency_cm-1": 369, "symmetry": "B2", "area_percent_of_strongest": "<1", "kinetic_energy_and_motion": "F 87%"}, {"frequency_cm-1": 374, "symmetry": "B3", "area_percent_of_strongest": 3, "kinetic_energy_and_motion": "F 94%"}, {"frequency_cm-1": 375, "symmetry": "B1", "area_percent_of_strongest": "<1", "kinetic_energy_and_motion": "F 93%; stretches Zr–F"}, {"frequency_cm-1": 377, "symmetry": "B3", "area_percent_of_strongest": 2, "kinetic_energy_and_motion": "F 95%; stretches Zr–F"}, {"frequency_cm-1": 381, "symmetry": "A", "area_percent_of_strongest": 4, "kinetic_energy_and_motion": "F 97%; stretches Zr–F"}, {"frequency_cm-1": 382, "symmetry": "B2", "area_percent_of_strongest": 1, "kinetic_energy_and_motion": "F 95%; stretches Zr–F"}, {"frequency_cm-1": 385, "symmetry": "B3", "area_percent_of_strongest": "<1", "kinetic_energy_and_motion": "F 94%; stretches Zr–F"}, {"frequency_cm-1": 390, "symmetry": "B2", "area_percent_of_strongest": "<1", "kinetic_energy_and_motion": "F 90%; stretches Zr–F"}, {"frequency_cm-1": 390, "symmetry": "B1", "area_percent_of_strongest": 2, "kinetic_energy_and_motion": "F 97%; stretches Zr–F"}, {"frequency_cm-1": 394, "symmetry": "A", "area_percent_of_strongest": 3, "kinetic_energy_and_motion": "F 97%; stretches Zr–F"}, {"frequency_cm-1": 395, "symmetry": "B1", "area_percent_of_strongest": "<1", "kinetic_energy_and_motion": "F 99%; stretches Zr–F"}, {"frequency_cm-1": 397, "symmetry": "B2", "area_percent_of_strongest": "<1", "kinetic_energy_and_motion": "F 95%; stretches Zr–F"}, {"frequency_cm-1": 399, "symmetry": "A", "area_percent_of_strongest": "<1", "kinetic_energy_and_motion": "F 98%; stretches Zr–F"}, {"frequency_cm-1": 401, "symmetry": "B3", "area_percent_of_strongest": "<1", "kinetic_energy_and_motion": "F 98%; stretches Zr–F"}, {"frequency_cm-1": 404, "symmetry": "B2", "area_percent_of_strongest": "<1", "kinetic_energy_and_motion": "F 92%; stretches Zr–F"}, {"frequency_cm-1": 405, "symmetry": "A", "area_percent_of_strongest": 1, "kinetic_energy_and_motion": "F 85%; stretches Zr–F"}, {"frequency_cm-1": 407, "symmetry": "B3", "area_percent_of_strongest": 2, "kinetic_energy_and_motion": "F 88%; stretches Zr–F"}, {"frequency_cm-1": 415, "symmetry": "B2", "area_percent_of_strongest": "<1", "kinetic_energy_and_motion": "F 87%; stretches Zr–F"}, {"frequency_cm-1": 417, "symmetry": "A", "area_percent_of_strongest": 1, "kinetic_energy_and_motion": "F 96%; stretches Zr–F"}, {"frequency_cm-1": 418, "symmetry": "B1", "area_percent_of_strongest": "<1", "kinetic_energy_and_motion": "F 93%; stretches Zr–F"}, {"frequency_cm-1": 430, "symmetry": "B2", "area_percent_of_strongest": 2, "kinetic_energy_and_motion": "F 84%, Zr 16%; stretches Zr–F"}, {"frequency_cm-1": 430, "symmetry": "A", "area_percent_of_strongest": "<1", "kinetic_energy_and_motion": "F 80%, Zr 19%; stretches Zr–F"}, {"frequency_cm-1": 430, "symmetry": "B1", "area_percent_of_strongest": "<1", "kinetic_energy_and_motion": "F 89%; stretches Zr–F"}, {"frequency_cm-1": 438, "symmetry": "B3", "area_percent_of_strongest": "<1", "kinetic_energy_and_motion": "F 77%, Zr 22%; stretches Zr–F"}, {"frequency_cm-1": 449, "symmetry": "B3", "area_percent_of_strongest": "<1", "kinetic_energy_and_motion": "F 77%, Zr 23%; stretches Zr–F"}, {"frequency_cm-1": 450, "symmetry": "B1", "area_percent_of_strongest": "<1", "kinetic_energy_and_motion": "F 83%, Zr 15%; stretches Zr–F"}, {"frequency_cm-1": 453, "symmetry": "B3", "area_percent_of_strongest": 2, "kinetic_energy_and_motion": "F 77%, Zr 23%; stretches Zr–F"}, {"frequency_cm-1": 454, "symmetry": "B2", "area_percent_of_strongest": "<1", "kinetic_energy_and_motion": "F 76%, Zr 24%; stretches Zr–F"}, {"frequency_cm-1": 455, "symmetry": "A", "area_percent_of_strongest": "<1", "kinetic_energy_and_motion": "F 77%, Zr 23%; stretches Zr–F"}, {"frequency_cm-1": 464, "symmetry": "B1", "area_percent_of_strongest": "<1", "kinetic_energy_and_motion": "F 86%; stretches Zr–F"}, {"frequency_cm-1": 469, "symmetry": "B3", "area_percent_of_strongest": "<1", "kinetic_energy_and_motion": "F 83%, Zr 16%; stretches Zr–F"}, {"frequency_cm-1": 475, "symmetry": "B2", "area_percent_of_strongest": "<1", "kinetic_energy_and_motion": "F 77%, Zr 22%; stretches Zr–F"}, {"frequency_cm-1": 494, "symmetry": "A", "area_percent_of_strongest": 4, "kinetic_energy_and_motion": "F 81%, Zr 18%; stretches Zr–F"}, {"frequency_cm-1": 513, "symmetry": "B1", "area_percent_of_strongest": "<1", "kinetic_energy_and_motion": "F 74%, Zr 24%; stretches Zr–F"}, {"frequency_cm-1": 532, "symmetry": "A", "area_percent_of_strongest": 100, "kinetic_energy_and_motion": "F 95%; stretches Zr–F"}, {"frequency_cm-1": 540, "symmetry": "B1", "area_percent_of_strongest": "<1", "kinetic_energy_and_motion": "F 96%; stretches Zr–F"}, {"frequency_cm-1": 542, "symmetry": "B2", "area_percent_of_strongest": "<1", "kinetic_energy_and_motion": "F 97%; stretches Zr–F"}, {"frequency_cm-1": 545, "symmetry": "B3", "area_percent_of_strongest": "<1", "kinetic_energy_and_motion": "F 96%; stretches Zr–F"}, {"frequency_cm-1": 551, "symmetry": "B1", "area_percent_of_strongest": "<1", "kinetic_energy_and_motion": "F 97%; stretches Zr–F"}, {"frequency_cm-1": 553, "symmetry": "A", "area_percent_of_strongest": 5, "kinetic_energy_and_motion": "F 99%; stretches Zr–F"}], "optical_modes_by_where_symmetry_allows_them": {"Raman": "43A", "Raman and infrared": "42B1 + 46B2 + 46B3"}, "mean_electronic_permittivity": 2.42}, "ground_state": {"method": "r²SCAN", "program": "dft", "energy_above_hull_meV_per_atom": 0, "magnetic_order": "none"}, "notes_on_the_results": {"notes": ["Its lines under 50 cm⁻¹ aren't counted among the strongest, in the shares or in the efficiencies. They lie close to the laser's own line, and their areas go nearly as the inverse square of an unsure frequency. As calculated, and in percent of the strongest line above 50 cm⁻¹, the area is under 1 at 48 cm⁻¹.", "In the vibration at 532 cm⁻¹, with the largest move of an atom taken as 0.1 Å, the first-order changes of length include −0.05 to +0.10 Å for Zr–F (2.07 to 2.30 Å long, and changing most at 2.07) and −0.09 to +0.01 Å for Sr–F (2.35 to 2.72 Å long, and changing most at 2.47).", "For the three strongest lines above 50 cm⁻¹, the sites with at least 15% of the kinetic energy are: F7 (23%) in the A line at 532 cm⁻¹; F11 (28%) and F1 (24%) in the A line at 367 cm⁻¹; F7 (20%) in the A line at 270 cm⁻¹. An element's sites are numbered in the structure's order.", "Polar modes are given at their transverse frequencies, with only the Raman area that is scattered within about 15 cm⁻¹ of those. Their longitudinal and oblique waves scatter at other frequencies, up to 558 cm⁻¹, and are left out of the lines, the total and the shares."]}, "run_times": {"this_property": ["r²SCAN DFPT Γ-point phonons, permittivity and Born charges with their ground state (60 atoms, 3×3×3 k-mesh, further k-points of its own for the field's response): 20 min on 16 vCPUs (Intel Xeon).", "r²SCAN DFPT Raman tensors and χ⁽²⁾ with their ground state (60 atoms, 2×2×2 k-mesh, 12-point k-mesh for the density and further k-points of its own for the field's response): 7.4 min on 16 vCPUs (Intel Xeon).", "Together these used 7.3 vCPU-hours."]}}